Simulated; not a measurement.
{"formula": "LaMg2Pt", "space_group": "Cmcm", "property": "plasma frequency and Fermi velocity", "method": {"name": "r²SCAN", "program": "The DFT code and BoltzTraP2 26.3.1", "known_error": "In our tests on 28 metals, its plasma frequencies missed the measured ones by 13% in the median and were mostly too high, most of all in the magnets Fe and FeSn, at 1.7 and 2.6 times the measured."}, "notes": ["BoltzTraP2 interpolated the bands from 3661 irreducible k-points. The sums over the Fermi surface are at 300 K, without spin–orbit coupling. The plasma frequency is Drude's, unscreened. All electrons are taken to have one mean free path λ, which isn't calculated. Correlations that make electrons heavier are left out."], "values": {"plasma_frequency_eV": 3.24, "rms_fermi_velocity_1e5_m_per_s": 4.17, "resistivity_times_mean_free_path_1e-16_ohm_m2": 21.5, "lowest_plasma_frequency_eV": 2.14, "highest_plasma_frequency_eV": 4.24, "resistivity_times_mean_free_path_along_best_axis_1e-16_ohm_m2": 13.8, "resistivity_times_mean_free_path_along_worst_axis_1e-16_ohm_m2": 41.0}, "structure": {"cell": {"a": 4.31, "b": 10.463, "c": 8.325}, "sites": [["La", "4c", 0, 0.0602, 0.25], ["Mg", "8f", 0, 0.3436, 0.0549], ["Pt", "4c", 0, 0.7745, 0.25]], "relaxed_in": "r²SCAN", "starting_structure": "a calculated one from the Open Quantum Materials Database"}, "ground_state": {"method": "r²SCAN", "program": "dft", "energy_above_hull_meV_per_atom": 0, "magnetic_order": "none"}, "notes_on_the_results": {"notes": ["The plasma frequency is 4.24 eV along a, 2.97 along c and 2.14 along b, with a root mean square of 3.24. On their own k-mesh, these sums have 0.54 states per eV and atom at the Fermi level.", "The resistivity times λ is 13.8 × 10⁻¹⁶ Ω m² along a, 23.4 along c and 41.0 along b, with a harmonic mean of 21.5."]}, "run_times": {"this_property": ["r²SCAN single point with band energies (8 atoms, 240 k-points, bands at 88 k-points): 19 s on 4 vCPUs (AMD EPYC).", "r²SCAN single point with band energies, 9 runs (8 atoms, 240 k-points): from 10 s (bands at 200 k-points) to 33 s (bands at 1,831 k-points) on 16 vCPUs (AMD EPYC), summing to 2.8 min.", "BoltzTraP2, band interpolation and Boltzmann transport, 4 runs (8 atoms, 6 bands): from 3 s (88 irreducible k-points) to 10 s (1,328 irreducible k-points) on 4 vCPUs (AMD EPYC), summing to 20 s.", "BoltzTraP2, band interpolation and Boltzmann transport (8 atoms, 6 bands, 3,661 irreducible k-points): 73 s on 32 vCPUs (AMD EPYC).", "Together these used 86 vCPU-minutes."]}}